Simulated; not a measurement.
{"formula": "Na2MoReO6", "space_group": "P2_1/c", "property": "effective masses", "method": {"name": "r²SCAN+U without spin–orbit coupling or phonons, as the bare bands' conductivity masses, averaged over each edge's carriers at 300 K", "program": "The DFT code and BoltzTraP2 26.3.1", "known_error": "We have no test on magnets, whose masses depend strongly on the functional and the U."}, "notes": ["A carrier's mass is the harmonic mean over directions.", "The distance to the next band is the least at one k-point, among the states within 0.1 eV of the edge.", "Spin–orbit coupling on its heavy atoms can change the masses markedly.", "The moments are held in their order, which a real crystal may have lost at 300 K. Another order, even of nearly the same energy, can halve or double a heavy mass.", "These masses can depend strongly on the U, and with the same U two codes differed by a quarter in one of our tests. Real carriers in such a crystal may hop as small polarons, which are left out.", "The remaining notes are on the crystal's structure and ground state.", "The gap in r²SCAN+U may be too narrow, but a U on Mo or W can also open a gap in a crystal that is really a metal.", "r²SCAN+U can choose the wrong magnetic order, or give one to a crystal that really has none."], "caution": "Some of these results are doubtful; see the notes after them.", "structure": {"cell": {"a": 5.42, "b": 5.47, "c": 9.416, "beta": 125.13}, "sites": [["Na", "4e", 0.2548, 0.0252, 0.75], ["Mo", "2a", 0, 0, 0], ["Re", "2d", 0.5, 0, 0.5], ["O", "4e", 0.1966, 0.0111, 0.2599], ["O", "4e", 0.257, 0.7066, 0.0315], ["O", "4e", 0.3278, 0.2256, 0.0328]], "relaxed_in": "r²SCAN+U (U = 2.7 eV on Mo)", "starting_structure": "a calculated one from the Open Quantum Materials Database"}, "values": {"electron_mass_mₑ": 2.3, "electron_masses_by_direction_mₑ": {"at 2° from the normal to the ab plane": 1.4, "at 2° from a": 3.5, "along b": 3.5}, "electron_density_of_states_mass_mₑ": 5.2, "effective_density_of_conduction_states_at_300_K_per_cm3": 3e+20, "distance_to_the_next_conduction_band_of_its_spin_eV": 0.0, "hole_mass_mₑ": 1.6, "hole_masses_by_direction_mₑ": {"normal to the ab plane": 0.84, "along a": 2.8, "along b": 3.1}, "hole_density_of_states_mass_mₑ": 7.4, "effective_density_of_valence_states_at_300_K_per_cm3": 5.1e+20, "distance_to_the_next_valence_band_of_its_spin_eV": 0.0}, "ground_state": {"method": "r²SCAN+U", "program": "dft", "energy_above_hull_meV_per_atom": 4, "magnetic_order": "antiferromagnetic"}, "notes_on_the_results": {"notes": ["The magnetic cell is twice as large as the crystal's primitive cell. That folds the bands, so the next band can be the same one, brought from another wavevector.", "A check of the slopes at some points suggests that the interpolation makes the electrons about 10% too heavy.", "The remaining notes are on the crystal's structure and ground state.", "In its magnetic order, a distortion shifts atoms by up to 0.01 Å, which is averaged out in the structure that is given.", "The ground state's band edges weren't searched for again with spin–orbit coupling, so its gap with that may be too wide."]}, "run_times": {"this_property": ["r²SCAN+U single point with band energies, 6 runs (40 atoms, 100 k-points, spin-polarised): from 3.0 min (bands at 2 k-points) to 11 min (bands at 295 k-points) on 16 vCPUs (Intel Xeon), summing to 47 min.", "BoltzTraP2, band interpolation and Boltzmann transport (40 atoms, 28 bands, 601 irreducible k-points): 11 s on 4 vCPUs (Intel Xeon).", "Together these used 13 vCPU-hours."]}}